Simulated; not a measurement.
{"fragment": "H", "formula": "H", "covered_by": "(EtCp)*, 5 in the cell, or 3.0 a nm²", "abbreviations": {"EtCp": "ethylcyclopentadienyl, C7H9"}, "face": "NiAl(110)", "about": "Part of a network of reactions for the thermal atomic layer deposition of NiAl on itself. The slab was cut from the crystal at rev-vdW-DF2's lattice (a = 2.881 Å), and is 6.2 Å thick, with its lowest 50% of atoms held and Al and Ni outermost. In rev-vdW-DF2 it had the lowest surface energy of 8 endings of 5 low-index faces that aren't polar, each in its smallest cell, at chemical potentials midway between those of the film's equilibria with its two neighbouring solids. In rev-vdW-DF2's tests of this slab with Cl, CO and an adatom, a finer k-mesh than the energies' moved an energy of adsorption by up to 0.02 eV (1.2%), a wider cell (where the site was the same) by 0.01 eV (1.1%), and more held layers by 0.04 eV (2.9%), where the percentages are of those energies' mean size.", "method": "Plane-wave PAW DFT in our DFT code. rev-vdW-DF2 made the structures and vibrations, from starts that learned potentials proposed, and r²SCAN+rVV10, optB88-vdW and RPBE are single points on those structures. optB88-vdW is close kin to rev-vdW-DF2, so their agreement shows little. RPBE has no dispersion, so it binds large fragments too weakly, to the slab and to each other. A star marks what is adsorbed. Energies are electronic, with no zero-point energy unless they say so. PET-MAD ran with D3 dispersion. The slab is Al56Ni56, with its lowest 56 atoms held, in a cell of 1.64 nm² by 25 Å, with a dipole correction. Its k-mesh is 2×2 shifted for structures and 3×3 for energies, which are extrapolated from a Gaussian smearing of 0.2 eV. Each energy had a search for lower electronic states. rev-vdW-DF2's also tested for a magnet, and the other methods have spin only where it found one. In a bond or a structure the slab's atoms are marked (s) and the layer's (l), and z is from the slab's highest atom under the layer alone. Atoms count as bonded within 1.22 times the sum of their covalent radii plus 0.1 Å, and hollows of different stacking aren't told apart. Wavenumbers are with the slab held still, so by the reduced mass the stretch of a bond to one of its atoms is too low, by up to about half where that atom is much the lighter. The layer is held still too, so the stretch of a heavy atom's bond to one of its light atoms can be several times too low. The layer's copies are spectators, and whatever the equation names is added to them. Every structure has that same count, which stay whole on the slab but are arranged anew, and its energy is taken against the layer alone, as its own search arranged it, which needn't be the lowest way. What is added can squeeze the spectators into the rest of a small cell, which can cost more than on a wide face at this coverage. Only a metal atom that is added, bare or in a complex, may bond to spectators, and not if one of its ligands is their like. Any other bond to one counts as another species, and so as another step. Whether such a layer would form, or last at a process's temperature, isn't tested here.", "the_layer_alone_in_rev-vdW-DF2": {"copies_by_their_bonds": {"C to 1 Al; C to 1 Al and 1 Ni; C to 1 Ni (×3)": 1, "C to 1 Al; C to 1 Ni": 1, "C to 1 Al": 1, "C to 1 Al; C to 1 Al and 1 Ni (×2); C to 1 Ni (×2)": 1, "C to 1 Al (×2); C to 1 Ni": 1}}, "known_errors": ["Against 9 binding energies of H, O and small molecules on Ru, Rh and Ir, derived from measurements, the mean absolute error was 0.33 eV (29% of the mean size) in rev-vdW-DF2, 0.49 (43%) in r²SCAN+rVV10, 0.33 (29%) in optB88-vdW and 0.29 (25%) in RPBE. In rev-vdW-DF2, all of them were too strong. RPBE's error is mostly that of NH₃ and two alkanes, which it binds too weakly or not at all. In rev-vdW-DF2, 7 differences between them of over 0.2 eV (0.61 on average) were 25% off, and 100% had the right sign. So rev-vdW-DF2 missed our pass mark (0.2 eV and 25%, with differences under 50% off and 85% right in sign). Trends between faces are barely tested. No measured case had a halogen, a precursor or a large ligand, or was on Mo or a compound.", "That check is of clean faces. Among spectators only two values were checked, water's binding among O on Ru and CO's barrier to burning among O on Rh (with 0.44 of a layer, against the measured 0.5), and the mean absolute error was 0.18 eV (20% of the mean size) in rev-vdW-DF2, 0.33 (37%) in r²SCAN+rVV10, 0.18 (21%) in optB88-vdW and 0.27 (30%) in RPBE. These are too few for a pass.", "A lower arrangement may exist. A fragment that is no step's reactant has seldom had such a start.", "Of 161 random states and tops on covered faces, a search twice as long from another seed found one lower by over 0.1 eV for 29 (18%), by 1.12 eV at most, and only a higher one for 25. It found one for 1 of the 2 that had none.", "In 14 random cases with no spin in the narrower cells, VASP's r²SCAN+rVV10 gave the saddles' heights over their two ends within 0.008 eV of this program's on average (1.0% of their mean size), and 0.04 eV at worst."], "search": "The learned potential PET-MAD relaxed 70 starts, and then 32 changes to the lowest. Some were set aside, as a spectator rose out of contact with the slab (9 starts); a spectator broke up (6 starts); it bonded to a spectator (3 starts). Another learned potential relaxed the lowest again. DFT relaxed 4 of the proposed structures.", "reaction": "0.5 H2(g) → H*", "its_energy_eV": {"covered": {"rev-vdW-DF2": -0.34, "r²SCAN+rVV10": -0.47, "optB88-vdW": -0.29, "RPBE": -0.23, "range": "0.24 eV, 72% of their mean size (0.18 eV without RPBE)", "signs": "agree"}, "clean": {"rev-vdW-DF2": -0.31, "r²SCAN+rVV10": -0.45, "optB88-vdW": -0.25, "RPBE": -0.18}}, "rise_from_the_clean_face_eV": {"rev-vdW-DF2": -0.03, "r²SCAN+rVV10": -0.02, "optB88-vdW": -0.04, "RPBE": -0.05, "range": "0.03 eV, of values near zero (0.02 eV without RPBE)", "signs": "too near zero to tell"}, "in_rev-vdW-DF2": {"bonded": "H to 1 Al and 2 Ni", "bonded_on_the_clean_face": "H to 1 Al and 2 Ni", "bonds_to_the_slab_Å": {"H1–Ni(s)": [1.69, 1.7], "H1–Al(s)": [1.99]}, "bader_charge_e": -0.42, "work_function_eV": {"the_layer_alone": 3.74, "with_it": 3.74}, "wavenumbers_cm-1": "506 980 1137", "to_the_nearest_spectators_Å": ["H1–H(l) 2.41", "H1–C(l) 2.83", "H1–H(l) 3.45"], "structure_Å": "H1 0.00 0.00 0.56; Al(s) -1.08 1.42 -0.31; Ni(s) -0.95 -1.02 -0.41; Ni(s) 1.25 0.54 -0.45; H(l) 0.57 1.69 2.18; C(l) 0.88 -1.31 2.91; H(l) 2.38 2.06 1.97"}, "notes": ["Some of the clean face's values are from a cell of another width."], "run_times": ["a search for a fragment's layers with the learned potential PET-MAD (256 atoms): 5,318 s on 16 vCPUs (AMD EPYC).", "anneals by molecular dynamics, and relaxations with a learned potential, and not DFT (192 atoms): 163 s on one shared H100.", "relaxations with a learned potential, and not DFT, 2 runs (192 to 193 atoms): 3 s each on one shared H100.", "rev-vdW-DF2 relaxation of a slab in our DFT code, 9 runs (192 to 193 atoms): 249 to 743 s each on 16 vCPUs (AMD EPYC, Intel Xeon).", "rev-vdW-DF2 single point on a slab in our DFT code, with a search for lower electronic states, 3 runs (192 to 193 atoms): 50 to 1,314 s each on 16 vCPUs (AMD EPYC, Intel Xeon).", "a search for a fragment's poses with the learned potential PET-MAD (113 atoms): 78 s on 16 vCPUs (Intel Xeon).", "a search for a fragment's poses among spectators with the learned potential PET-MAD (193 atoms): 1,170 s on 16 vCPUs (AMD EPYC).", "r²SCAN+rVV10 single point on a slab in our DFT code, with a search for lower electronic states, 2 runs (192 to 193 atoms): 277 to 423 s each on 16 vCPUs (AMD EPYC).", "optB88-vdW single point on a slab in our DFT code, with a search for lower electronic states, 2 runs (192 to 193 atoms): 119 to 347 s each on 16 vCPUs (AMD EPYC, Intel Xeon).", "RPBE single point on a slab in our DFT code, with a search for lower electronic states, 2 runs (192 to 193 atoms): 78 to 112 s each on 16 vCPUs (AMD EPYC).", "rev-vdW-DF2 force constants of an adsorbate by finite differences in our DFT code (193 atoms): 183 s on 16 vCPUs (Intel Xeon)."]}